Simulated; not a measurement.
{"what": "Modifying a surface, as before an etch: added S, on bare InP(110)", "coverage": "12 S atoms in the cell, which is 8.2 per nm², or 2 for each (1×1) cell of the unreconstructed face", "series": "The coverage changes, through 1, 3, 6, 12, 18 and 24 in the cell.", "method": "Plane-wave PAW DFT in our DFT code, with a smooth cutoff centred on 570 eV, a Γ-centred 3×3 mesh, a dipole correction, and Gaussian smearing of 0.02 eV, extrapolated to zero. Slabs and gases were relaxed in r²SCAN+rVV10. RPBE, rev-vdW-DF2 and HSE06 are single points on the r²SCAN+rVV10 structures and lattice, and of those only rev-vdW-DF2 has dispersion. The cell keeps the untreated lattice, so a modified layer can be strained. Energies have no zero-point, thermal or spin–orbit terms, and none is a barrier. Each slab's energy had a search for lower electronic states, spin-polarised ones included (a lighter one in HSE06). Each gas is the lowest of a few shapes, in each functional's own lowest spin, which needn't be the measured ground state.", "starting_surface": "In₃₀P₃₀, over 147.0 Å². The slab was cut from the bulk crystal, with 5 atomic layers and a bare, relaxed back. The lowest 2 are held.", "search": "Basin hopping with short anneals, on the learned potentials PET-MAD-XS and PET-MAD-S (1.6), which have no spin, tried 15,241 structures, with the added atoms on the surface, in its bonds and beneath it. From the lowest, 200 more were tried on another learned potential. The lowest structures with other added elements were also tried here, first on a learned potential. The surface's own atoms could move, but none was added or lost. A structure didn't count if a molecule had come off, if two like added atoms had bonded, if one lay among the held atoms, or if it stood over 6 Å above the starting top. DFT calculated 18 of them and relaxed 9, with PET-MAD-S choosing the optimiser's steps. The lowest in this cell needn't be the real surface's form, nor one that it can reach.", "known_errors": "This kind's check against measurements passed for structures, and missed for energies and levels. In r²SCAN+rVV10, 25 bond lengths of adatoms on metals, Si and Ge were off by a mean 1.3% (0.03 Å), and the commonest site was right in all 30 layers, though for I on Ni(100) the lowest structure was a rebuilt one, and not the measured overlayer. It overbound H, O, Cl and I on metals by a mean 12% of the bond to the free atom (0.41 eV in 14 cases, against a mark of 8%), and by 28% in the four with a halogen. On those 14, rev-vdW-DF2 erred by 12% and RPBE by 5%. They take the lowest calculated coverage, which can be below the measured one. In r²SCAN+rVV10, eight changes of a work function, ionisation energy or electron affinity were off by a mean 38% (0.51 eV, against a mark of 25%), and 11 of 12 measured signs were right. The largest error was 87% (2.6 eV), for O on diamond, where the search found a rebuilt layer that the real surface needn't have. No binding energy was checked on a semiconductor. Against nine measured enthalpies of reactions among main-group gases, the bare electronic energies were off by a mean 2% (0.16 eV) in r²SCAN+rVV10, 8% in RPBE, 5% in rev-vdW-DF2 and 2% in HSE06. Against four of tungsten's fluorides, which also lack spin–orbit coupling, r²SCAN+rVV10 overbound by a mean 7% (0.9 eV). Removal energies haven't been checked against measurements, and aren't etch rates. They can jump by several eV between coverages, with how well the hole heals. Of about 1,600 whose remaining atoms another calculation also reached, a fifth were over 10% lower with the rest in its lowest known form. RPBE's removal energies can be far below the others'. In one test each on Si, TiN and HfO₂, relaxing the slabs in RPBE at its own volume raised them by 1, 5 and 19% (up to 0.65 eV), which closed under a fifth of that difference. A second search, twice as hard and from another seed, ended over 0.05 eV a cell above or below the first in 3 of 78 plain overlayers, and in 33 of 76 rebuilt layers. Those 33 differed by a median 3% of the mean reaction energy (0.04 eV), and four by over 10%. On the same structures and one k-point, VASP differed from our DFT code by a mean 0.7% in both 173 reaction energies (0.01 eV) and 100 removal energies (0.03 eV). Lower structures can still have been missed. A rebuilt layer's shift of levels depends on the structure that its search ended in, which all the methods share. In 76 such layers a second search moved it by a mean 22% (0.24 eV) in r²SCAN+rVV10, and by up to 2 eV, with a change of sign. It moved 78 plain overlayers' shifts by a mean 4%, and seven of those by 0.05 to 0.5 eV.", "lowest_structure_in_r²SCAN+rVV10": "Back bonds broken in the cell: 12. Added atoms that lie beneath a neighbour: 2. Atoms other than H, N, O, S and halogens that lie over 1.2 Å from the starting places that they best match: 4 P (up to 5.3 Å; 2 lifted by over 1.5 Å, and at most 2.9). New bonds among the surface's own atoms: 2 P–P.", "reaction_energies_eV (negative is downhill)": [{"reaction": "1/2 S₂(g) → S(surface)", "mean_from_the_starting_surface": {"r²SCAN+rVV10": -1.53, "RPBE": -1.1, "rev-vdW-DF2": -1.46, "HSE06": -1.36}, "methods_on_its_sign": "they agree", "mean_from_6_to_12_in_the_cell": {"r²SCAN+rVV10": -1.37, "RPBE": -0.9, "rev-vdW-DF2": -1.3, "HSE06": -1.19}}, {"reaction": "S(g) → S(surface)", "mean_from_the_starting_surface": {"r²SCAN+rVV10": -3.96, "RPBE": -3.44, "rev-vdW-DF2": -3.93, "HSE06": -3.68}, "methods_on_its_sign": "they agree"}, {"reaction": "H₂S(g) → S(surface) + H₂(g)", "mean_from_the_starting_surface": {"r²SCAN+rVV10": -0.71, "RPBE": -0.33, "rev-vdW-DF2": -0.7, "HSE06": -0.41}, "methods_on_its_sign": "they agree"}], "taking_off_an_atom": {"about": "The energy to take one atom of the surface into the gas, alone or with ligands from within 5 Å. PET-MAD-S ranked up to 12 unlike atoms that have enough within that reach, mostly with only their own and the nearest others, and DFT relaxed what the easiest of those left behind. That had no further search, so each value is an upper bound on its reaction's energy in this cell. A lone atom was taken from a modified site. Bonds and moves are net changes, since a like atom can drop into the hole. Only these products were tried.", "from_this_surface": [{"leaves_as": "In(g)", "its_unpaired_electrons_in_r²SCAN+rVV10": 1, "energy_eV": {"r²SCAN+rVV10": 5.39, "RPBE": 4.36, "rev-vdW-DF2": 4.83, "HSE06": 5.1}, "methods_on_the_sign": "they agree", "bonds_cut": {"In–P": 1, "In–S": 3}, "net_bonds_gained_by_the_rest": {"P–S": 1, "In–S": -1}, "atoms_tried": 6, "largest_move_of_the_rest_Å": 1.63}], "from_the_starting_surface": [{"leaves_as": "In(g)", "its_unpaired_electrons_in_r²SCAN+rVV10": 1, "energy_eV": {"r²SCAN+rVV10": 5.54, "RPBE": 4.17, "rev-vdW-DF2": 4.62, "HSE06": 5.3}, "methods_on_the_sign": "they agree", "bonds_cut": {"In–P": 3}, "net_bonds_gained_by_the_rest": {"P–P": 2, "In–P": -2}, "atoms_tried": 2, "largest_move_of_the_rest_Å": 1.55, "with_the_rest_in_its_lowest_known_form": {"about": "Another calculation reached a lower structure of the remaining atoms, by taking InO off the surface with added O (1 in the cell). Getting there from this one may take several hops, which weren't calculated.", "energy_eV": {"r²SCAN+rVV10": 5.02, "RPBE": 3.9, "rev-vdW-DF2": 4.41, "HSE06": 4.75}}}]}, "the_modified_layer": {"about": "All in r²SCAN+rVV10, as means over each group. For the surface's own atoms, two numbers are the values before and after the modification. Bonds are judged by distance. A back bond joins two of the starting surface's atoms, other than H and terminal groups, and counts as broken once it's 25% longer or another atom has gone into it. ICOHP (more negative for a stronger covalent bond, and not a bond energy) and the bond order ICOBI come from our DFT code's own, still provisional projection, and compare only between bonds of the same elements. Bader's charges are left out where their basins are in doubt. Löwdin's depend on the projection, and show only trends.", "added_atoms": [{"atoms": "6 S, bonded to 1 In and 1 P", "height_over_those_Å": 0.89, "Bader_charge_e": -0.75, "Löwdin_charge_e": -0.26, "S–In": {"length_Å": 2.52, "range_Å": [2.46, 2.62], "ICOHP_eV": -4.49, "ICOBI": 0.73}, "S–P": {"length_Å": 2.071, "range_Å": [2.01, 2.1], "ICOHP_eV": -7.07, "ICOBI": 1.05}}, {"atoms": "3 S, bonded to 3 In", "height_over_those_Å": 0.66, "Bader_charge_e": -0.92, "Löwdin_charge_e": -0.31, "S–In": {"length_Å": 2.541, "range_Å": [2.49, 2.65], "ICOHP_eV": -4.18, "ICOBI": 0.7}}, {"atoms": "2 S, bonded to 2 In and 1 P, with at least one of those over 0.6 Å above it", "height_over_those_Å": 0.14, "Bader_charge_e": -0.81, "Löwdin_charge_e": -0.24, "S–In": {"length_Å": 2.644, "range_Å": [2.5, 2.96], "ICOHP_eV": -3.47, "ICOBI": 0.56}, "S–P": {"length_Å": 2.244, "range_Å": [2.17, 2.31], "ICOHP_eV": -4.82, "ICOBI": 0.81}}, {"atoms": "1 S, bonded to 2 P", "height_over_those_Å": 0.54, "Bader_charge_e": -0.61, "Löwdin_charge_e": -0.09, "S–P": {"length_Å": 2.141, "range_Å": [2.11, 2.17], "ICOHP_eV": -6.03, "ICOBI": 0.94}}], "lowest_and_highest_added_atom_over_the_starting_top_Å": [-0.42, 2.72], "mean_distance_to_the_nearest_like_added_atom_Å": {"S": 3.38}, "the_surface's_atoms": [{"atoms": "4 In, bonded to 1 S of the added atoms", "rise_Å": -0.13, "Bader_charge_e": [0.93, 1.05], "change_of_Löwdin_charge_e": 0.08, "back_bonds_an_atom": {"before": 4.0, "kept": 3.0, "broken": 1.0}, "kept_back_bonds": {"to": "P", "length_Å": [2.563, 2.546], "ICOHP_eV": [-4.35, -4.49], "ICOBI": [0.75, 0.786]}}, {"atoms": "4 In, bonded to 2 S of the added atoms", "rise_Å": 0.43, "Bader_charge_e": [0.87, 1.12], "change_of_Löwdin_charge_e": -0.01, "back_bonds_an_atom": {"before": 3.0, "kept": 2.0, "broken": 1.0}, "kept_back_bonds": {"to": "P", "length_Å": [2.514, 2.556], "ICOHP_eV": [-4.81, -4.4], "ICOBI": [0.883, 0.775]}}, {"atoms": "1 In, bonded to 3 S of the added atoms", "rise_Å": 0.18, "Bader_charge_e": [0.87, 1.22], "change_of_Löwdin_charge_e": 0.06, "back_bonds_an_atom": {"before": 3.0, "kept": 1.0, "broken": 2.0}, "kept_back_bonds": {"to": "P", "length_Å": [2.519, 2.508], "ICOHP_eV": [-4.55, -4.43], "ICOBI": [0.799, 0.761]}}, {"atoms": "1 In, bonded to 4 S of the added atoms", "rise_Å": 0.85, "Bader_charge_e": [0.87, 1.33], "change_of_Löwdin_charge_e": 0.06, "back_bonds_an_atom": {"before": 3.0, "kept": 1.0, "broken": 2.0}, "kept_back_bonds": {"to": "P", "length_Å": [2.518, 2.63], "ICOHP_eV": [-4.55, -3.98], "ICOBI": [0.799, 0.672]}}, {"atoms": "1 P, bonded to 2 S of the added atoms", "rise_Å": 1.2, "Bader_charge_e": [-0.82, 0.87], "change_of_Löwdin_charge_e": 1.02, "back_bonds_an_atom": {"before": 3.0, "kept": 0.0, "broken": 3.0, "new": {"P": 2.0}}}, {"atoms": "1 lifted P, bonded to 2 S of the added atoms", "rise_Å": 2.71, "Bader_charge_e": [-0.82, 0.77], "change_of_Löwdin_charge_e": 0.71, "back_bonds_an_atom": {"before": 3.0, "kept": 0.0, "broken": 3.0, "new": {"P": 1.0}}}, {"atoms": "1 P, bonded to 3 S of the added atoms", "rise_Å": 1.41, "Bader_charge_e": [-0.82, 0.9], "change_of_Löwdin_charge_e": 0.79, "back_bonds_an_atom": {"before": 3.0, "kept": 0.0, "broken": 3.0}}, {"atoms": "1 lifted P, bonded to 3 S of the added atoms", "rise_Å": 2.95, "Bader_charge_e": [-0.82, 0.9], "change_of_Löwdin_charge_e": 0.78, "back_bonds_an_atom": {"before": 3.0, "kept": 0.0, "broken": 3.0}}], "broken_back_bonds_in_the_cell": 12}, "levels_eV": {"about": "The edges are the highest filled and lowest empty levels on the mesh, from the vacuum over the top face. The whole slab's are often states of its untreated back, so the upper half's take only levels with a third or more of their weight above about the starting slab's middle, and can jump by 1 eV or more as a level crosses that share. They are a thin slab's, which may be surface states, and aren't the bulk's ionisation energy or electron affinity.", "edges": {"r²SCAN+rVV10": {"before": {"whole_slab": [-5.41, -4.01], "upper_half": [-5.41, -4.01]}, "after": {"whole_slab": [-6.24, -4.92], "upper_half": [-6.24, -4.92]}}, "HSE06": {"before": {"whole_slab": [-5.6, -3.83], "upper_half": [-5.6, -3.83]}, "after": {"whole_slab": [-6.62, -4.82], "upper_half": [-6.62, -4.82]}}}, "rise_of_the_vacuum_level_over_the_held_atoms'_potential": {"r²SCAN+rVV10": 0.98, "RPBE": 0.97, "rev-vdW-DF2": 0.92, "HSE06": 1.08}}, "other_structures": {"others_that_r²SCAN+rVV10_relaxed_to_within_0.01_to_0.2_eV_a_cell": 2, "some_with_other_sites_or_bonds (which needn't be the next lowest)": [{"r²SCAN+rVV10_energy_above_this_one_eV_a_cell": 0.26, "added_atoms": "3 S bonded to 1 In and 1 P; 3 S bonded to 1 In and 1 P, with at least one of those over 0.6 Å above it; 3 S bonded to 3 In; 2 S bonded to 2 P; 1 S bonded to 2 In and 1 P, with at least one of those over 0.6 Å above it. Broken bonds of the surface's own: 11. New ones: 1."}]}, "structure": {"about": "Relaxed in r²SCAN+rVV10, in Cartesian Å, and without its 36 deepest atoms.", "cell": [[12.486, 0.0, 0.0], [0.0, 11.772, 0.0], [0.0, 0.0, 28.0]], "added": ["S 4.83 7.65 13.50", "S 8.05 6.82 13.16", "S 8.96 11.55 12.97", "S 12.40 11.61 12.94", "S 8.76 3.41 12.28", "S 12.23 3.81 12.26", "S 4.00 10.14 12.12", "S 5.69 4.70 12.07", "S 10.39 7.18 10.55", "S 6.29 1.48 10.50", "S 2.28 1.52 10.47", "S 6.00 7.63 10.35"], "others": ["P 6.22 5.99 13.73", "P 10.67 0.88 13.49", "P 5.77 9.01 12.19", "P 10.59 2.62 11.98", "In 8.28 5.64 10.98", "P 1.96 7.32 10.94", "In 4.04 5.95 10.62", "In 8.47 0.15 10.58", "In 12.48 5.75 10.52", "In 0.18 0.08 10.51", "In 4.29 0.01 10.31", "P 10.59 1.53 10.11", "In 2.07 8.57 8.70", "P 8.24 4.54 8.59", "P 8.37 10.30 8.59", "P 0.05 10.18 8.58", "In 10.41 8.72 8.57", "P 4.18 4.41 8.53", "In 6.26 2.95 8.44", "In 2.12 2.93 8.39", "P 0.04 4.40 8.37", "P 4.04 10.26 8.34", "In 6.21 9.00 8.28", "In 10.35 3.16 8.22"]}, "run_times": ["r²SCAN+rVV10 relaxation of the starting surface in our DFT code, with other functionals' single points (60 atoms): 1,436 s on 16 vCPUs (AMD EPYC 9755).", "r²SCAN+rVV10 relaxations of a gas in our DFT code, with other functionals' single points, 5 runs (1 to 3 atoms): 29 to 690 s each on 8 vCPUs (AMD EPYC).", "relaxations with the treatment undone, on the learned potential PET-MAD-S (1.6): 14 s on 16 vCPUs (Intel Xeon 6975P-C).", "r²SCAN+rVV10 relaxations of the surfaces that products leave behind, in our DFT code, with other functionals' single points, 2 runs (59 to 71 atoms): 3,367 to 16,372 s each on 16 vCPUs (AMD EPYC, Intel Xeon Platinum 8488C).", "HSE06 single points in our DFT code, from r²SCAN+rVV10's states (59 atoms): 3,872 s on 32 vCPUs (AMD EPYC 9755).", "basin hopping on the learned potentials PET-MAD-XS and PET-MAD-S (1.6), 2 runs (72 atoms): 1,416 to 1,530 s each on 16 vCPUs (AMD EPYC).", "random changes to structures, with no calculation: 6 s on 4 vCPUs (AMD EPYC).", "relaxations with a learned potential, and not DFT, 2 runs (72 atoms): 2 to 34 s each on one shared H100.", "r²SCAN+rVV10 relaxations of a coverage's candidates in our DFT code, with other functionals' single points (72 atoms): 4,168 s on 16 vCPUs (Intel Xeon 6975P-C).", "HSE06 single points in our DFT code, from r²SCAN+rVV10's states (72 atoms): 81 s on one H100."]}